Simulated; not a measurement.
{"defect": "one of the stack's own Si–Si bonds", "passivant": "F", "place": "0.1 Å into the amorphous Si₄O₅N₂ from interface 2, Si(001) under Si₄O₅N₂", "stack": "Si₄O₅N₂ on Si(001)", "series": ["the passivants of one bond (at Si6–Si156, one of the stack's own Si–Si bonds) in a stack of Si₄O₅N₂ on Si(001), by the passivant"], "model": "The clean cell has 236 atoms and is 11.5 × 11.5 Å in the plane. It repeats 18 Å of Si and 11 Å of amorphous Si₄O₅N₂, with no vacuum. In the plane the Si has r²SCAN's lattice constant (a = 5.444 Å). The film is one small, fully bonded network of about 2.4 g/cm³, which stands in for the glass. The channel's atoms with one, two and three bonds to O or N number 4, 4 and 1 at interface 1, and 4, 5 and 3 at interface 2. The cell is one of 48 networks that were annealed by switching bonds under a model of springs, with six H atoms on chosen sorts of site. The learned potential PET-MAD relaxed the lowest, and r²SCAN chose among eight for a low energy, a clean gap, a small field in the channel and a usual density. The cell was aged until 47 anneals and pushes with PET-MAD proposed nothing that r²SCAN put 0.01 eV lower. r²SCAN then relaxed its atoms and its period. A real interface has many local structures, and this is only one.", "method": "Plane-wave PAW DFT in our DFT code, with waves that fade out about a cutoff of 510 eV and end at 561, the one k-point (¼, ¼, ¼) and 0.01 eV of Gaussian smearing. The meta-GGA r²SCAN and the screened hybrid HSE06 each relaxed all the atoms, at a fixed lattice. The learned potential PET-MAD, which knows no charge, relaxed 44 starts of the bare defect and 46 with the passivant, and proposed their forms. Rough neutral single points, and then the relaxed states' orbitals, suggested which charges could be stable with the Fermi level between about -1.6 and 2.7 eV on HSE06's scale below. No charge past ±4 was tried, nor past ±2 in a cell that differs from the clean one only by an O atom or an added H. r²SCAN relaxed the likeliest forms, and any that were built by rule, with the charge +2, +1, 0, −1 or −2 when bare and +1, 0 or −1 with the passivant. In each charge that the bare defect or the passivated one held, it also relaxed any new form among the lowest two that another learned potential found from those forms and 32 or more distortions. For the bare and the passivated defect that search had two rounds, whose starts and forms are counted together, repeats included. The second had more and other distortions, and handed up to twice as many forms to r²SCAN. HSE06 relaxed the lowest of them, and further starts. Each charge's lowest state was then solved again with a free spin and a search for lower electronic states. A charge counts only if it stays at the defect, and its periodic images are removed by this study's own solution of Komsa and Pasquarello's model for layered dielectrics. The single points are only of the charges that HSE06 holds. So small a cell can't show a shallow level. A layer's band edges are calculated apart, in the same functional on a k-mesh, and lined up by the potential at its inner atoms. They are the bulk material's, and lack a thin layer's confinement, though a monolayer's are those of the lone sheet. A crystal's have r²SCAN's shift from spin–orbit coupling, which nothing else has, and a glass's lie in the tails of its bands. No energy has vibrations or temperature.", "known_errors": "Against 10 measured activation energies of H₂'s reaction with dangling bonds and of the H's loss, with zero-point terms, HSE06 was 0.35 eV off on average (16% of their size). That missed our marks, but beat predicting no change between like cases. The others' mean misses were: HISS 0.36 eV (17%), r²SCAN 0.39 eV (18%). At the Si and Ge of a channel, its barriers counted from H₂ in the gas were on average 0.33 eV too low (21%), and its energies to free an H atom 0.48 eV too high (18%). Some of the measured barriers count from H₂ dissolved in the oxide, which could move that first error by 0.1 eV (6%) either way. Those are all in Si, SiGe, SiC or SiO₂, and no other material's, passivant's or step's energy was checked. r²SCAN's anharmonic X–H stretches were on average 2.6% from 12 measured ones, some of them on free surfaces. That failed our check, as it did no better between like cases than predicting no change. Against 10 measured levels of dangling bonds at Si and SiC under SiO₂, HSE06 was 0.58 eV off on average (28% of the gap). That failed our check, as it did no better between like cases than predicting no change. On Si its +1/0 levels were on average 0.31 eV too low (28%), and its 0/−1 levels 0.13 eV too high (12%). On SiC those of a C adatom over a second-layer C, which may not be the measured centre, were 2.01 eV too high (62%). Against 46 measured levels of main-group defects in bulk crystals, placed in the middle of such stacks' channels, HSE06 gave a value for 43, and was 0.13 eV off on average (7% of the gap). That missed our marks, but beat predicting no change between like cases. Against 24 measured levels of transition metals placed likewise, HSE06 was 0.18 eV off on average (13% of the gap). That passed our check. Against 9 measured levels in insulators, which are less surely assigned, HSE06 gave a value for 7, and was 0.54 eV off on average (8% of the insulator's calculated gap), mostly too low. That missed our marks, but beat predicting no change between like cases. Against 36 measured valence offsets at insulators, HSE06 was 0.73 eV off on average (36% of their size), mostly too low. That missed our marks, but beat predicting no change between like cases. HSE06's isotropic hyperfine couplings were a median of 22% from 9 measured ones. That missed our marks, but beat predicting no change between like cases. A 4×4 k-mesh moved r²SCAN's formation energies of seven defects by up to 0.03 eV (about 1%) in a stack on Si that is 12 Å wide, and a Si vacancy's by 0.18 eV (about 5%) in one of 11 Å. The search for forms had one round unless the method says two, and it can miss a lower one, above all in a glass. After one round, a harder search put some charge over 0.1 eV lower in r²SCAN in 18 of 70 random defects, by 0.55 eV on average (19% of those formation energies) and up to 1.3. After two, a third round did so in 8 of 50 others, by 0.47 eV on average (23% of those formation energies) and up to 1.0. A state with fewer than two unpaired electrons had our DFT code's light search for lower electronic states, and its standard one lowered none of 180 such states. In 139 defects, VASP's r²SCAN levels on the same structures differed by 0.02 eV on average (0.8% of the first layer's HSE06 gap). In 73 cases drawn at random, a wider search from another seed found a passivated form over 0.1 eV lower in r²SCAN for 21, by up to 3.44 eV (74% of its binding energy). In 69 cases, VASP's r²SCAN binding energy on the same structures differed by 0.03 eV on average (0.5%).", "notes": ["In HSE06's charge −1 the named bond is still whole, and another has broken.", "The lone interstitial: In HSE06's charge +1 it brings the new bonds Si75–F237 and Si84–F237. In HSE06's charge −1 it brings the new bond Si82–F237.", "Bare: In r²SCAN charge 0 lies 0.10 eV lower, by its relaxation alone, once the clean stack itself has rebonded, which isn't counted here.", "Bare: None of the other charges that were tried gave HSE06 a deep level in that range. This cell can't show a shallow level.", "Bare: The defect may have further levels in its own layer's wider gap, since a charge whose orbital lies in the bands of Si can't be kept on it here.", "With the passivant: The defect may have further levels in its own layer's wider gap, since a charge whose orbital lies in the bands of Si can't be kept on it here.", "With the passivant: In charge 0 it lies 1.1 Å into the amorphous Si₄O₅N₂ from interface 2, Si(001) under Si₄O₅N₂.", "With the passivant: In charge −1 it lies 1.1 Å into the amorphous Si₄O₅N₂ from interface 2, Si(001) under Si₄O₅N₂."], "conventions": "Edges, levels and orbitals count from each functional's own valence edge of Si, where that layer comes nearest to the bare defect, though a lone interstitial inside that layer counts from the edge at its own place. A built-in field makes that edge vary with depth, which moves any energy that changes the charge. A binding energy is what it takes to remove the passivant, and a reaction energy is negative where passivation gives energy off. An energy at an edge or at mid-gap has the Fermi level there in Si, and each defect in its lowest held charge. Atoms keep their numbers in the clean stack, added ones follow those, and z runs across the layers. Each near atom is at its periodic image nearest the defect, so a bond may cross the cell's edge. An IAO charge is an atom's charge in our DFT code's intrinsic atomic orbitals.", "band_edges_eV": {"HSE06": {"Si": {"valence": 0.0, "conduction": 1.13}, "amorphous Si₄O₅N₂": {"valence": -2.21, "conduction": 3.79}}, "HISS": {"Si": {"valence": 0.0, "conduction": 1.41}, "amorphous Si₄O₅N₂": {"valence": -2.55, "conduction": 4.31}}, "TASK": {"Si": {"valence": 0.0, "conduction": 1.0}, "amorphous Si₄O₅N₂": {"valence": -2.14, "conduction": 4.48}}, "r²SCAN": {"Si": {"valence": 0.0, "conduction": 0.76}, "amorphous Si₄O₅N₂": {"valence": -1.81, "conduction": 3.23}}, "G₀W₀ from HSE06, in the bulk crystal, on HSE06's scale, with no like correction to the defect's levels": {"known_error": "G₀W₀'s edges aren't shown to be better than the hybrids'. It has no vertex terms or vibrations, its gap of Si is 1.41 eV, or 26% over the 1.12 measured at room temperature, and a start from r²SCAN made seven crystals' gaps 6 to 15% narrower.", "Si": {"valence": -0.55, "conduction": 0.86}}}, "binding_energy_eV": {"against a free F atom": {"with both in charge 0": {"HSE06": 3.65, "HISS": 3.73, "r²SCAN": 3.97}, "at the valence edge": {"HSE06": 4.07, "HISS": 4.27, "r²SCAN": 4.13}, "at mid-gap": {"HSE06": 3.65, "HISS": 3.73, "r²SCAN": 3.97}, "at the conduction edge": {"HSE06": 4.09, "HISS": 4.16, "r²SCAN": 4.26}}, "against interstitial F, as found at one place 5.3 Å into the Si": {"at the valence edge, where HSE06 gives that the charge +1": {"HSE06": 0.67, "r²SCAN": 0.76}, "at mid-gap, where HSE06 gives that the charge +1": {"HSE06": 0.81, "r²SCAN": 0.98}, "at the conduction edge, where HSE06 gives that the charge −1": {"HSE06": 1.4, "r²SCAN": 1.46}}}, "reaction_energy_at_mid-gap_eV": {"exchanging atoms with F₂ molecules": {"HSE06": -2.87, "HISS": -3.08, "r²SCAN": -3.11}, "from HF, giving off 1/2 H₂": {"HSE06": 0.04, "HISS": -0.04, "r²SCAN": -0.3}}, "effect on the gap of Si": {"bare, it is neutral across the gap; with the passivant, it has a deep level in the gap": ["HSE06", "HISS", "TASK", "r²SCAN"]}, "lowest_held_charges_as_the_Fermi_level_rises_through_that_gap": {"bare": {"HSE06": ["0"], "HISS": ["0"], "TASK": ["0"], "r²SCAN": ["0"]}, "passivated": {"HSE06": ["+1", "0", "−1"], "HISS": ["+1", "0", "−1"], "TASK": ["+1", "0", "−1"], "r²SCAN": ["+1", "0", "−1"]}}, "charge_transition_levels_eV": {"bare": "No deep level was found.", "passivated": {"+1/0": {"HSE06": 0.42, "HISS": 0.54, "TASK": 0.24, "r²SCAN": 0.16}, "0/−1": {"HSE06": 0.68, "HISS": 0.97, "TASK": 0.45, "r²SCAN": 0.47}}}, "agreement_of_the_functionals": {"spread_of_the_binding_energy_at_mid-gap": "0.32 eV, or 9% of HSE06's binding energy", "all_give_the_reaction_with_the_elements_one_sign": true}, "bare_at_mid-gap_in_HSE06": [{"charge": "0", "net_spin_moment_mu_B": 0, "atoms": [{"atom": "Si6", "bonds_angstrom": {"N142": 1.762, "Si156": 2.267, "Si15": 2.268, "Si14": 2.316}, "bond_angles_degrees": [95.4, 106.4, 109.7, 111.0, 111.0, 122.0], "iao_charge": 0.31, "iao_charge_in_the_clean_stack": 0.31}, {"atom": "Si156", "bonds_angstrom": {"O193": 1.614, "O220": 1.633, "N130": 1.757, "Si6": 2.267}, "bond_angles_degrees": [98.6, 104.7, 107.6, 110.8, 117.3, 118.1], "iao_charge": 1.38, "iao_charge_in_the_clean_stack": 1.38}], "distances_across_the_defect_angstrom": {"Si6–Si156": 2.27}, "largest_move_of_a_host_atom_angstrom": {"within 5 Å": 0.01, "beyond": 0.01}, "included_correction_for_periodic_images_eV": 0.0}], "passivated_in_HSE06": [{"charge": "+1", "net_spin_moment_mu_B": 0, "atoms": [{"atom": "F237", "bonds_angstrom": {"Si156": 1.568}, "iao_charge": -0.53}, {"atom": "Si6", "bonds_angstrom": {"N142": 1.726, "Si15": 2.233, "Si14": 2.295}, "bond_angles_degrees": [112.6, 120.9, 124.6], "iao_charge": 0.73, "iao_charge_in_the_clean_stack": 0.31}, {"atom": "Si156", "bonds_angstrom": {"F237": 1.568, "O220": 1.603, "O193": 1.637, "N130": 1.735}, "bond_angles_degrees": [105.9, 106.4, 107.0, 109.8, 112.3, 114.9], "iao_charge": 1.78, "iao_charge_in_the_clean_stack": 1.38}], "distances_across_the_defect_angstrom": {"Si6–Si156": 3.4}, "new_bonds_angstrom": {"Si156–F237": 1.57}, "broken_bonds_angstrom": {"Si6–Si156": 3.4}, "largest_move_of_a_host_atom_angstrom": {"within 5 Å": 0.77, "beyond": 0.12}, "localised_orbitals": [{"eV": 0.59, "spin": "both", "filling": 0.0, "share_on_the_near_atoms": 0.64, "largest_shares": {"Si6": 0.34, "Si25": 0.07, "Si32": 0.06, "Si15": 0.05}}], "included_correction_for_periodic_images_eV": 0.05}, {"charge": "0", "net_spin_moment_mu_B": 1, "atoms": [{"atom": "F237", "bonds_angstrom": {"Si156": 1.581}, "iao_charge": -0.54}, {"atom": "Si6", "bonds_angstrom": {"N142": 1.76, "Si15": 2.258, "Si14": 2.277}, "bond_angles_degrees": [109.9, 114.7, 121.4], "iao_charge": 0.42, "iao_charge_in_the_clean_stack": 0.31}, {"atom": "Si156", "bonds_angstrom": {"F237": 1.581, "O220": 1.607, "O193": 1.629, "N130": 1.744}, "bond_angles_degrees": [103.9, 104.6, 106.4, 108.5, 113.4, 118.6], "iao_charge": 1.76, "iao_charge_in_the_clean_stack": 1.38}], "distances_across_the_defect_angstrom": {"Si6–Si156": 3.09}, "new_bonds_angstrom": {"Si156–F237": 1.58}, "broken_bonds_angstrom": {"Si6–Si156": 3.09}, "largest_move_of_a_host_atom_angstrom": {"within 5 Å": 0.75, "beyond": 0.12}, "hirshfeld_spins": {"Si6": 0.47}, "hyperfine_couplings_MHz": [{"atom": "Si6", "isotope": "Si-29", "isotropic": -358.0, "principal_values": [-499.8, -289.8, -284.5]}, {"atom": "O193", "isotope": "O-17", "isotropic": -60.5, "principal_values": [-74.7, -53.6, -53.4]}, {"atom": "Si14", "isotope": "Si-29", "isotropic": 15.4, "principal_values": [12.4, 15.6, 18.3]}, {"atom": "Si15", "isotope": "Si-29", "isotropic": -2.0, "principal_values": [-7.3, -0.3, 1.4]}], "localised_orbitals": [{"eV": 0.04, "spin": "up", "filling": 1.0, "share_on_the_near_atoms": 0.68, "largest_shares": {"Si6": 0.38, "Si15": 0.06}}], "included_correction_for_periodic_images_eV": 0.0, "near_atoms_angstrom": {"Si156": [0.26, -0.05, -0.44], "O193": [0.99, 0.46, 0.92], "O220": [-0.02, -1.62, -0.31], "N130": [-1.11, 0.85, -1.04], "F237": [1.38, 0.05, -1.55], "Si6": [-1.64, 0.0, 1.99], "Si181": [-2.8, 0.44, -0.78], "Si153": [-0.57, 2.39, -1.66], "Si7": [2.46, 0.43, 1.68], "N142": [-3.03, 0.16, 0.93], "Si177": [-0.4, -2.98, -1.11], "O221": [0.02, 3.2, -0.38], "O121": [-1.66, 2.66, 1.72], "O201": [3.5, 0.69, 0.46], "N145": [0.74, 2.29, -2.75], "H146": [0.83, 1.54, -3.4], "Si15": [-1.27, -1.9, 3.16], "Si14": [-1.35, 1.92, 3.18], "O236": [2.98, -1.98, -2.18], "Si1": [-4.57, 0.21, 1.75], "Si152": [4.23, -1.2, -2.84]}}, {"charge": "−1", "net_spin_moment_mu_B": 0, "atoms": [{"atom": "F237", "bonds_angstrom": {"Si156": 1.649}, "iao_charge": -0.59}, {"atom": "Si6", "bonds_angstrom": {"N142": 1.786, "Si15": 2.286, "Si5": 2.384, "Si156": 2.408}, "bond_angles_degrees": [102.3, 102.9, 110.6, 110.7, 114.8, 115.8], "iao_charge": 0.22, "iao_charge_in_the_clean_stack": 0.31}, {"atom": "Si156", "bonds_angstrom": {"F237": 1.649, "O220": 1.669, "O193": 1.705, "N130": 1.823, "Si6": 2.408}, "iao_charge": 1.5, "iao_charge_in_the_clean_stack": 1.38}, {"atom": "Si5", "bonds_angstrom": {"O230": 1.671, "N137": 1.748, "Si6": 2.384, "Si12": 2.571}, "bond_angles_degrees": [103.3, 104.5, 107.4, 107.5, 107.9, 125.2], "iao_charge": 0.85, "iao_charge_in_the_clean_stack": 0.91}, {"atom": "Si15", "bonds_angstrom": {"Si6": 2.286, "Si25": 2.358, "Si27": 2.378, "Si14": 2.415}, "bond_angles_degrees": [99.6, 104.7, 108.0, 110.9, 111.2, 121.2], "iao_charge": -0.06, "iao_charge_in_the_clean_stack": -0.15}, {"atom": "Si14", "bonds_angstrom": {"O121": 1.671, "Si23": 2.338, "Si26": 2.351, "Si15": 2.415}, "bond_angles_degrees": [101.7, 102.8, 105.6, 110.8, 117.3, 117.9], "iao_charge": 0.57, "iao_charge_in_the_clean_stack": 0.51}], "distances_across_the_defect_angstrom": {"Si6–Si156": 2.41}, "new_bonds_angstrom": {"Si5–Si6": 2.38, "Si14–Si15": 2.41, "Si156–F237": 1.65}, "broken_bonds_angstrom": {"Si5–Si15": 3.64, "Si6–Si14": 3.59}, "largest_move_of_a_host_atom_angstrom": {"within 5 Å": 1.33, "beyond": 0.37}, "included_correction_for_periodic_images_eV": 0.1}], "higher_forms_with_the_passivant": {"charge +1": {"r²SCAN": [{"eV_higher": 0.69, "net_spin_moment_mu_B": 0, "new_bonds_angstrom": {"Si7–F237": 1.83, "Si17–O193": 1.67, "Si156–F237": 1.7}, "broken_bonds_angstrom": {"Si7–Si17": 3.16, "Si156–O193": 4.19}}, {"eV_higher": 0.73, "net_spin_moment_mu_B": 0, "new_bonds_angstrom": {"Si6–F237": 1.74, "Si156–F237": 1.7}, "broken_bonds_angstrom": {"Si6–Si156": 3.23}}]}, "charge 0": {"HSE06": [{"eV_higher": 0.1, "net_spin_moment_mu_B": 1, "new_bonds_angstrom": {"Si5–Si6": 2.35, "Si14–Si15": 2.41, "Si156–F237": 1.58}, "broken_bonds_angstrom": {"Si5–Si15": 3.76, "Si6–Si14": 3.63, "Si6–Si156": 3.02}}], "r²SCAN": [{"eV_higher": 0.12, "net_spin_moment_mu_B": 1, "new_bonds_angstrom": {"Si5–Si6": 2.35, "Si14–Si15": 2.41, "Si156–F237": 1.59}, "broken_bonds_angstrom": {"Si5–Si15": 3.76, "Si6–Si14": 3.61, "Si6–Si156": 3.02}}, {"eV_higher": 1.09, "net_spin_moment_mu_B": 1, "new_bonds_angstrom": {"Si156–F237": 1.61}, "broken_bonds_angstrom": {"Si6–Si156": 3.35}}]}, "charge −1": {"HSE06": [{"eV_higher": 0.05, "net_spin_moment_mu_B": 0, "new_bonds_angstrom": {"Si156–F237": 1.64}}], "r²SCAN": [{"eV_higher": 0.46, "net_spin_moment_mu_B": 0, "new_bonds_angstrom": {"Si156–F237": 1.58}, "broken_bonds_angstrom": {"Si6–Si156": 3.76}}]}}, "run_times": ["r²SCAN relaxation in our DFT code, 40 runs (236 to 237 atoms): 56 to 497 s each on 16 vCPUs (AMD EPYC, AMD EPYC 9755, Intel Xeon, Intel Xeon 6975P-C).", "search of the defect's forms with the learned potential PET-MAD, 6 runs (236 to 237 atoms): 264 to 404 s each on 16 vCPUs (AMD EPYC, Intel Xeon).", "r²SCAN single point with a search for lower states in our DFT code, 7 runs (236 to 237 atoms): 93 to 449 s each on 16 vCPUs (AMD EPYC, AMD EPYC 9755, Intel Xeon).", "r²SCAN rough single points on the proposed forms in our DFT code, 15 runs (236 to 237 atoms): 30 to 381 s each on 16 vCPUs (AMD EPYC, AMD EPYC 9755, Intel Xeon, Intel Xeon 6975P-C, Intel Xeon Platinum 8488C).", "relaxations with a learned potential, and not DFT, 18 runs (236 to 237 atoms): 4 to 13 s each on one shared H100.", "HSE06 relaxation in our DFT code, 9 runs (236 to 237 atoms): 197 to 3,247 s each on 16 vCPUs (AMD EPYC, Intel Xeon).", "HSE06 single point with a search for lower states in our DFT code (236 atoms): 29 s on one H200.", "HSE06 single point with a search for lower states in our DFT code, 4 runs (236 to 237 atoms): 646 to 1,071 s each on 32 vCPUs (Intel Xeon).", "HISS single point with a search for lower states in our DFT code, 2 runs (236 atoms): 44 to 48 s each on one H200.", "TASK single point with a search for lower states in our DFT code, 2 runs (236 atoms): 90 s each on 16 vCPUs (AMD EPYC).", "r²SCAN relaxation in our DFT code, 21 runs (236 to 237 atoms): 10 to 25 s each on one H100.", "r²SCAN single point with a search for lower states in our DFT code, 4 runs (237 atoms): 11 to 17 s each on one H100.", "HSE06 relaxation in our DFT code, 5 runs (237 atoms): 15 to 23 s each on one H100.", "HSE06 single point with a search for lower states in our DFT code, 3 runs (237 atoms): 30 to 33 s each on one H100.", "HISS single point with a search for lower states in our DFT code, 3 runs (237 atoms): 45 s each on one H100.", "TASK single point with a search for lower states in our DFT code, 3 runs (237 atoms): 12 to 13 s each on one H100."]}